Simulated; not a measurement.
{"formula": "BaMg(CO3)2", "space_group": "R-3", "property": "relaxed structure and formation energy", "method": {"name": "r²SCAN", "program": "dft", "known_error": "On oxides and halides in our tests, it missed measured formation enthalpies by 0.07 eV per atom and volumes by 1% on average. Its competing phases and elements may have used any of our builds. Put on one zero, their energies agreed within 0.13 meV per atom in nine of ten, but about one magnetic run in fifty ended in another state."}, "notes": ["A learned potential took the relaxation's first steps, and DFT finished it. No distortion of lower symmetry was looked for, except any that an order of spins or orbitals brings, so the crystal may be unstable against one.", "The hull is built from a list of measured and predicted phases of these elements, in the same method. Most of those were relaxed by a learned potential and then loosely by DFT, which in a few left the potential's cell as it was.", "The formation energy is relative to bcc Ba, hcp Mg, graphite and O₂ molecules.", "The gap in r²SCAN is typically 20 to 30% too narrow, by our tests."], "structure": {"cell": {"a": 5.031, "c": 16.669}, "sites": [["Ba", "3a", 0, 0, 0], ["Mg", "3b", 0, 0, 0.5], ["C", "6c", 0, 0, 0.2395], ["O", "18f", 0.0408, 0.4908, 0.9083]], "relaxed_in": "r²SCAN", "before_relaxation": {"source": "a calculated one from the Alexandria database", "space_group": "R-3", "cell": {"a": 5.081, "c": 17.099}, "sites": [["Ba", "3a", 0, 0, 0], ["Mg", "3b", 0, 0, 0.5], ["C", "6c", 0, 0, 0.2385], ["O", "18f", 0.0422, 0.4813, 0.9073]]}}, "values": {"formation_energy_eV_per_atom": -2.329, "energy_above_hull_meV_per_atom": 2, "cohesive_energy_eV_per_atom": 5.93, "band_gap_eV": 4.95, "gap_is_direct": false, "least_direct_gap_eV": 4.98, "density_g_per_cm3": 3.84, "volume_Å3_per_atom": 12.18, "magnetic_order": "none", "dimensions_of_bonding": 3, "is_polar": false, "nearest_neighbours_Å": {"C–O": 1.28, "Mg–O": 2.06, "Ba–O": 2.82}, "neighbours": {"Ba": "12 O (6 at 2.82 and 6 at 3.08 Å)", "Mg": "6 O at 2.06 Å [MgO₆ octahedron]", "C": "3 O at 1.28 Å", "O": "1 C at 1.28 Å, 1 Mg at 2.06 Å and 2 Ba at 2.82 and 3.08 Å"}, "shortest_distances_of_other_pairs_Å": {"Ba–C": 3.3}, "lowest_mixture_of_other_formulas": [{"formula": "BaCO3", "space_group": "Pnma", "share_of_atoms": 0.5, "formation_energy_eV_per_atom": -2.45, "structure_is_from": "the Materials Project"}, {"formula": "MgCO3", "space_group": "R-3c", "share_of_atoms": 0.5, "formation_energy_eV_per_atom": -2.211, "structure_is_from": "the Materials Project"}], "energy_above_that_mixture_meV_per_atom": 2}, "measured": ["Measured on BaMg(CO3)2 (norsethite, R32): density 3.837 g/cm³ (single crystal, natural).", "Measured on BaMg(CO3)2 (norsethite): density 3.84 g/cm³.", "Measured on BaMg(CO3)2 (norsethite, R32): density 3.837 g/cm³.", "Measured on BaMg(CO3)2 (R-3c): formation enthalpy -2351 kJ/mol (298.15 K, temperature dependence of the solubility product).", "Measured on BaMg(CO3)2 (R-3c): formation enthalpy -2351 kJ/mol, or -2.437 eV/atom (298.15 K, temperature dependence of the solubility product).", "Measured on BaMgC2O6 (R32): volume 12.21 Å³/atom (diffraction)."], "notes_on_the_results": {"notes": ["Through its 12 O, Ba shares edges with 6 Ba, 6 Mg and 6 C. Through its 6 O, Mg shares edges with 6 Ba, and corners with 6 C. Through its 3 O, C shares edges with 3 Ba, and corners with 3 Mg.", "Another structure of this formula, one from the Materials Project in space group R-3c, lies 1 meV per atom below the crystal, which counts as a tie, and has nearly the same volume.", "No moments survive from a start with parallel spins.", "The band gap is indirect, from Γ to the zone-boundary point k = (0, 0, 1.5). The least direct gap lies at the zone-boundary point k = (0, 0, 1.5). Here k is in the reciprocal axes of the conventional cell."]}, "run_times": {"relaxation_and_ground_state": ["The learned potential PET-MAD, first guess at the structure, which DFT may not use (10 atoms): 17 s on 4 vCPUs (AMD EPYC).", "r²SCAN single point (10 atoms, 81 k-points, spin-polarised): 7 s on 4 vCPUs (AMD EPYC).", "r²SCAN relaxation (10 atoms, 81 k-points, 9 steps): 12 s on 4 vCPUs (AMD EPYC).", "r²SCAN relaxation (10 atoms, 320 k-points, 2 steps): 6 s on 16 vCPUs (AMD EPYC).", "r²SCAN single point with band energies, 2 runs (10 atoms, 81 k-points): 6 s (bands at 14 k-points) and 13 s (bands at 91 k-points) on 4 vCPUs (AMD EPYC).", "Together these used 5.3 vCPU-minutes."]}}